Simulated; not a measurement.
{"formula": "Th3WN6", "space_group": "Cmc2_1", "property": "Bader charges", "method": {"name": "r²SCAN, with Bader's analysis of the density", "program": "our DFT code", "known_error": "In our tests on over 100 crystals, our DFT code's and VASP's mean charges of an element differed by 0.01 e in the median, and by about 0.3 e at most, in perchlorates, where our DFT code's match a calculation with all the electrons."}, "notes": ["Sites are numbered by element in the order of the structure's list, and are given only where an element's atoms differ by 0.05 e or more.", "A Bader charge is not an oxidation state: in a salt it's usually smaller, and in an alloy it also counts how the atoms share the space.", "Our own script averages the atoms' charges, and gives any maximum of the density on a bond between two like atoms of a non-metal or metalloid to those atoms.", "The values leave out spin–orbit coupling.", "The remaining notes are on the crystal's structure and ground state.", "The gap in r²SCAN is typically 20 to 30% too narrow, by our tests."], "values": {"mean_charges_e": {"Th": 2.51, "W": 2.35, "N": -1.65}, "charges_of_unlike_sites_e": {"N1": -1.67, "N2": -1.56, "N3": -1.58, "N4": -1.75}, "mean_basin_volumes_Å3": {"Th": 18.9, "W": 12.7, "N": 15.4}}, "structure": {"cell": {"a": 9.417, "b": 11.947, "c": 5.748}, "sites": [["Th", "4a", 0, 0.1015, 0], ["Th", "8b", 0.2002, 0.3959, 0.0258], ["W", "4a", 0, 0.3055, 0.566], ["N", "4a", 0, 0.2895, 0.2371], ["N", "4a", 0, 0.4504, 0.6817], ["N", "8b", 0.1518, 0.2412, 0.7231], ["N", "8b", 0.1593, 0.008, 0.2672]], "relaxed_in": "r²SCAN", "starting_structure": "a calculated one from the Open Quantum Materials Database"}, "ground_state": {"method": "r²SCAN", "program": "our DFT code", "energy_above_hull_meV_per_atom": 0, "magnetic_order": "none"}, "run_times": {"this_property": ["Our DFT code, r²SCAN single point with Bader charges (20 atoms, 120 k-points): 80 s on 4 vCPUs (Intel Xeon)."]}}